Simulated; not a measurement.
{"formula": "NaScSi2O6", "space_group": "C2/c", "property": "lattice thermal conductivity", "of": {"temperature_K": 600}, "method": {"name": "the phonons' Boltzmann equation with three-phonon, four-phonon and isotope scattering, and wave-like tunnelling between branches, on forces from r²SCAN", "program": "The DFT code, phono3py 4.13 and FourPhonon 1.3, with our own scripts for the force constants", "known_error": "In our test of r²SCAN near 300 K on 7 crystals with such strongly damped phonons, it was typically a factor of 1.4 from the measured value, and mostly too low."}, "notes": ["The conductivity is a mean over directions, for the perfect lattice as it is at 0 K, whether or not that survives to this temperature.", "The force constants were fitted to the forces in 70 randomly displaced supercells, with Born charges found by perturbation theory with r²SCAN.", "The strongest bonds set the cubic forces' share, which says little of a loosely held atom.", "The carriers' medians are weighted by the heat that each mode carries, and that of the free path needn't be the product of the other two. These medians follow whichever modes still carry the heat, so more scattering can raise them.", "Branches are counted from the lowest at each wavevector.", "The phonons' mesh has 350 wavevectors, and a listed mode's share of the heat is that of all its equivalent wavevectors together. The modes nearest Γ also stand for the longer waves that the mesh misses, so their shares, and those of the lowest frequencies, depend on the mesh. The four-phonon rates are sampled at random, so the lifetime and share of a mode that is scattered mostly that way can be far off.", "Tunnelling between branches is in the conductivity, and is left out of the shares of the heat and of the medians.", "An element's sites are numbered in the order in which the structure lists them.", "Wavevectors q are in the reciprocal axes of the conventional cell.", "The remaining notes are on the crystal's structure and ground state.", "The gap in r²SCAN is typically 20 to 30% too narrow, by our tests."], "caution": "Some of these results are doubtful; see the notes after them.", "structure": {"cell": {"a": 9.862, "b": 9.043, "c": 5.357, "beta": 107.41}, "sites": [["Na", "4e", 0, 0.1985, 0.25], ["Sc", "4e", 0, 0.6041, 0.25], ["Si", "8f", 0.2088, 0.0872, 0.7541], ["O", "8f", 0.1186, 0.4206, 0.1467], ["O", "8f", 0.1403, 0.2482, 0.6918], ["O", "8f", 0.1496, 0.0068, 0.9777]], "relaxed_in": "r²SCAN", "starting_structure": "a measured one from the Crystallography Open Database"}, "values": {"conductivity_W_per_m_K": 2.9, "conductivity_by_axis_W_per_m_K": {"a": 2.3, "b": 2.3, "c": 4.0}, "isotopically_pure_conductivity_W_per_m_K": 2.9, "conductivity_in_100_nm_grains_W_per_m_K": 2.6, "conductivity_by_axis_within_one_100_nm_grain_W_per_m_K": {"a": 2.1, "b": 2.0, "c": 3.8}, "frequency_below_which_heat_is_carried_in_100_nm_grains_cm-1": {"50%": 138, "90%": 577}, "percent_of_heat_by_the_lowest_three_branches_in_100_nm_grains": 46, "lattice_thermal_diffusivity_mm2_per_s": 0.9, "isochoric_heat_capacity_MJ_per_m3_K": 3.19, "heat_carriers": {"median_free_path_nm": 3.3, "median_speed_km_per_s": 3.5, "median_lifetime_ps": 1.0, "percent_of_heat_capacity_that_carries_half_the_heat": 1.3}, "frequency_below_which_heat_is_carried_cm-1": {"50%": 95, "90%": 549}, "percent_of_heat_by_frequency_cm-1": {"0 to 100": 51, "100 to 200": 16, "200 to 300": 11, "300 to 400": 5, "400 to 500": 5, "500 to 600": 4, "600 to 700": 2, "700 to 800": 2, "800 to 900": 0, "over 900": 5}, "percent_of_heat_by_branch": {"1": 19, "2": 20, "3": 14, "4": 2, "5": 2, "6": 2, "7 to 60": 41}, "modes_that_carry_the_most_heat": [{"branch": 3, "at": "q = (1/5, 0, 0)", "equivalent_wavevectors": 2, "frequency_cm-1": 54, "speed_km_per_s": 7.4, "lifetime_ps": 8.5, "percent_of_heat": 3.8}, {"branch": 3, "at": "q = (0, 1/5, 0)", "equivalent_wavevectors": 2, "frequency_cm-1": 54, "speed_km_per_s": 7.1, "lifetime_ps": 7.2, "percent_of_heat": 3.2}, {"branch": 1, "at": "q = (1/5, 1/5, 0)", "equivalent_wavevectors": 4, "frequency_cm-1": 39, "speed_km_per_s": 3.7, "lifetime_ps": 15, "percent_of_heat": 3.1}, {"branch": 1, "at": "q = (1/5, 0, 0)", "equivalent_wavevectors": 2, "frequency_cm-1": 29, "speed_km_per_s": 4.9, "lifetime_ps": 14, "percent_of_heat": 2.8}, {"branch": 2, "at": "q = (1/5, 0, −1/7)", "equivalent_wavevectors": 2, "frequency_cm-1": 50, "speed_km_per_s": 5.0, "lifetime_ps": 9.3, "percent_of_heat": 2.4}, {"branch": 2, "at": "q = (0, 1/5, 0)", "equivalent_wavevectors": 2, "frequency_cm-1": 37, "speed_km_per_s": 4.8, "lifetime_ps": 10, "percent_of_heat": 2.2}, {"branch": 1, "at": "q = (0, 0, 1/7)", "equivalent_wavevectors": 2, "frequency_cm-1": 35, "speed_km_per_s": 3.7, "lifetime_ps": 13, "percent_of_heat": 1.9}, {"branch": 2, "at": "q = (1/5, 1/5, 0)", "equivalent_wavevectors": 4, "frequency_cm-1": 42, "speed_km_per_s": 4.2, "lifetime_ps": 6.9, "percent_of_heat": 1.8}], "heat_capacity_weighted_anharmonic_linewidth_percent_of_frequency": 4.4, "cubic_forces_at_classical_thermal_displacements_percent_of_harmonic": 19, "four_phonon_percent_of_heat_carrying_phonons_scattering": 20, "tunnelling_percent_of_conductivity": 30}, "ground_state": {"method": "r²SCAN", "program": "dft", "energy_above_hull_meV_per_atom": 0, "magnetic_order": "none"}, "notes_on_the_results": {"notes": ["The conductivity would be 20% higher without four-phonon scattering, and unchanged in the relaxation-time approximation.", "Our own correction for the longest sound waves, which phono3py's mesh samples poorly, gives 10% of the conductivity.", "The grains' walls are taken to scatter every phonon. The conductivity in grains includes 0.87 W/(m K) of tunnelling, which was calculated again with the walls' scattering added to the modes' widths. The values by axis within one grain include tunnelling.", "Tunnelling isn't calculated again for the mean values without four-phonon scattering and with one isotope of each element, but is held at 0.87 W/(m K).", "By the fitted force constants, the lowest optical mode at Γ is 99 cm⁻¹, with 81% of its kinetic energy on Na; and the lowest mode of the waves that double the cell, at the zone-boundary point q = (1, 0, 0), is 56 cm⁻¹, with 45% of its kinetic energy on O (35% on O3), 31% on Na and 15% on Si. A mode can be low because its atoms are heavy, so these shares needn't show which atom is held most loosely.", "At 600 K its phonons are strongly damped. Heat then also shifts their frequencies, which is left out, and can change the value by a third or more.", "A separate calculation of its harmonic spectrum, by frozen waves, found no imaginary mode at its own wavevectors."]}, "run_times": {"this_property": ["Drawing of randomly displaced supercells: 2 s on 4 vCPUs (AMD EPYC).", "r²SCAN single point, 68 runs: from 7 s (60 atoms, 2×2×2 k-mesh) to 20 s (100 atoms, 2×2×2 k-mesh) on 16 vCPUs (AMD EPYC), summing to 13 min.", "r²SCAN single point, 6 runs: from 16 s to 20 s (both of those: 60 atoms, 6 k-points) on 4 vCPUs (AMD EPYC), summing to 1.8 min.", "r²SCAN DFPT permittivity and Born charges with their ground state (20 atoms, 45 k-points, further k-points of its own for the field's response): 12 s on 16 vCPUs (AMD EPYC).", "phono3py and FourPhonon, phonon Boltzmann transport with three-phonon scattering and randomly sampled four-phonon processes, after a fit of force constants to given forces (20 atoms, 350 three-phonon q-points): 6.3 min on 16 vCPUs (Intel Xeon).", "Together these used 5.3 vCPU-hours."]}}